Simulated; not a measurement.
{"material": "amorphous Si₆₉Ca₂₂Al₉ oxynitride with 62% N", "family": "silicate glasses and oxynitrides", "design": {"base": "Si", "second": "Ca", "second_percent": 22, "third": "Al", "third_percent": 9, "fourth": null, "fourth_percent": 0, "nitrogen": 62}, "nominal_atomic_percent": {"Al": 3.87, "Ca": 9.46, "N": 35.33, "O": 21.65, "Si": 29.68}, "method": "One cell of this glass, which learned potentials quenched from the melt and DFT then relaxed. One cell's values scatter about the glass's. Springs kept the hot anions from pairing. So fast a quench leaves more disorder than a real glass has, and the composition may really crystallise or unmix. VASP then calculated the cells in r²SCAN+rVV10 at one k-point, without spin. A cell counts as relaxed if no force is over 0.15 eV/Å. A learned potential proposes how the ions follow a strain or a field, and directions in which it slides are pinned. That can leave one cell's modulus a fifth too high. The moduli are Voigt's averages, an upper bound. Neighbours are counted within 1.32 times the cation's usual distance to its three nearest anions, and their means are over the cations. The mean bond length averages each kind of bond's median. The formation energy is from the elements' crystals and molecules, whose runs had their own cutoff and k-meshes, with no correction. The electrons' responses are plain r²SCAN's. The spectrum is of independent electrons on a finer mesh, with the empty bands raised by HSE06's shift. Tauc's line is fitted where α is 30,000 to 200,000 per cm, and no gap is given where it ends well below the cells' lowest transitions. The index is at 633 nm, from ε∞ in a finite field, with that spectrum's dispersion.", "check_against_measurements": {"summary": "Against measurements on dense films and bulk glasses of oxides and oxynitrides, this method's mean error, and its root-mean-square error in a change, were: density 1% low and 5% (45 cases); Young's modulus 18% low and 21% (29 cases); index 1% high and 3% (34 cases); dielectric constant κ 3% low and 37% (76 cases); Tauc gap 13% low and 23% (31 cases, and 1 with no value). Over amorphous materials of all sorts, they were 1% high and 2% for 50 bond lengths, and 1% high and 13% for 53 coordination numbers. No formation energy or thermal conductivity was compared.", "properties": {"density": {"bar": "met", "least_change_taken_as_resolved": "12%"}, "Young's modulus": {"bar": "missed, with an error in a change of 21% (23% among films), against a bar of 11% and 64% for predicting no change", "least_change_taken_as_resolved": "26%"}, "refractive index": {"bar": "missed, with an error in a change of 4.1% among films, against a bar of 3.5% and 19% for predicting no change", "least_change_taken_as_resolved": "7%"}, "dielectric constant κ": {"bar": "missed, with an error in a change of 37% (45% among films), against a bar of 15% and 90% for predicting no change", "least_change_taken_as_resolved": "45%"}, "Tauc gap": {"bar": "missed, with an error in a change of 23%, against a bar of 9% and 39% for predicting no change", "least_change_taken_as_resolved": "26%"}, "mean bond length": {"bar": "missed, with an error in a change of 2.7% among films, against a bar of 2% and 22% for predicting no change", "least_change_taken_as_resolved": "4%"}, "mean coordination number": {"bar": "missed, with an error in a change of 13% (15% among films), against a bar of 10% and 69% for predicting no change", "least_change_taken_as_resolved": "17%"}}}, "atoms_in_the_cell": {"Al": 4, "Ca": 10, "N": 36, "O": 22, "Si": 30}, "density_g_per_cm3": 2.933, "youngs_modulus_gpa": 129.131, "mean_coordination": 4.455, "mean_bond_length_angstrom": 1.959, "formation_energy_ev_per_atom": -1.892, "bulk_modulus_gpa": 95.306, "shear_modulus_gpa": 50.672, "failures": [], "structure_from_the_learned_potential": {"cubic_cell_side_angstrom": 10.792, "positions_angstrom": {"Al": [[10.041, 1.744, 4.467], [8.873, 0.579, 8.593], [6.564, 5.482, 9.599], [3.346, 10.748, 2.496]], "Ca": [[4.393, 2.325, 0.018], [5.375, 6.597, 5.521], [9.393, 6.758, 6.205], [1.6, 3.26, 2.297], [9.823, 3.555, 0.107], [6.896, 10.549, 0.263], [4.774, 3.401, 3.601], [9.308, 9.19, 3.409], [1.76, 6.858, 8.621], [1.031, 7.05, 1.579]], "N": [[3.768, 7.765, 7.277], [6.275, 1.438, 9.519], [9.468, 9.469, 5.875], [3.47, 6.698, 2.043], [6.301, 4.072, 8.447], [2.367, 9.173, 1.851], [7.154, 2.325, 4.066], [4.47, 9.508, 3.392], [6.992, 8.229, 3.448], [6.874, 10.391, 5.132], [3.457, 1.601, 6.059], [2.171, 3.407, 5.103], [7.819, 3.954, 6.147], [7.431, 4.124, 10.66], [8.693, 2.465, 8.609], [4.748, 4.121, 6.158], [8.236, 1.539, 1.173], [7.933, 6.97, 9.311], [7.528, 10.21, 7.896], [8.996, 1.419, 6.036], [1.082, 7.555, 6.446], [4.708, 10.45, 7.808], [7.817, 6.398, 1.226], [1.13, 10.251, 10.199], [0.53, 5.57, 4.71], [6.322, 1.776, 6.773], [10.411, 3.401, 4.091], [2.762, 7.692, 4.503], [5.775, 8.455, 9.206], [0.691, 0.901, 5.29], [4.903, 6.068, 10.398], [7.265, 7.875, 6.68], [2.781, 1.465, 3.273], [3.423, 8.613, 9.974], [10.672, 3.659, 6.924], [10.332, 7.88, 10.671]], "O": [[5.627, 4.941, 1.844], [3.566, 0.274, 0.641], [2.476, 3.671, 7.801], [0.09, 1.999, 1.337], [10.605, 0.278, 7.896], [5.644, 2.229, 1.812], [8.057, 8.71, 0.895], [8.015, 4.005, 2.556], [8.795, 5.522, 4.239], [6.268, 5.033, 4.271], [3.315, 4.14, 1.043], [0.163, 7.767, 3.595], [10.672, 5.096, 1.978], [5.613, 8.298, 1.072], [0.701, 2.269, 9.31], [10.229, 10.19, 1.469], [9.234, 10.434, 9.99], [2.47, 0.756, 8.351], [9.457, 0.658, 3.321], [2.556, 9.93, 6.252], [6.666, 0.027, 2.575], [0.626, 4.886, 9.314]], "Si": [[6.19, 3.557, 6.844], [8.696, 7.383, 0.02], [3.344, 0.297, 7.051], [6.129, 0.609, 8.024], [2.626, 9.748, 0.251], [1.036, 0.68, 9.013], [4.228, 5.496, 1.144], [3.33, 3.304, 6.408], [10.321, 0.087, 6.215], [9.027, 2.992, 6.972], [7.626, 4.201, 4.3], [9.709, 0.972, 1.728], [3.41, 8.175, 2.912], [7.197, 4.796, 1.409], [4.882, 7.743, 10.511], [6.999, 7.791, 1.853], [2.214, 1.606, 4.828], [10.167, 5.0, 3.509], [7.047, 1.676, 2.402], [4.34, 8.876, 8.396], [7.799, 9.46, 6.263], [0.624, 4.005, 5.368], [7.244, 1.27, 5.412], [2.621, 8.296, 6.157], [0.925, 3.645, 8.353], [7.177, 2.929, 9.399], [6.142, 9.695, 3.675], [10.405, 9.583, 10.756], [7.194, 8.189, 8.341], [1.116, 7.152, 4.759]]}}, "structure_relaxed_by_dft": {"cubic_cell_side_angstrom": 10.772, "positions_angstrom": {"Al": [[10.022, 1.739, 4.451], [8.855, 0.578, 8.586], [6.558, 5.469, 9.58], [3.345, 10.731, 2.48]], "Ca": [[4.362, 2.324, 0.017], [5.361, 6.612, 5.481], [9.368, 6.771, 6.184], [1.589, 3.259, 2.298], [9.821, 3.557, 0.095], [6.853, 10.509, 0.269], [4.754, 3.402, 3.577], [9.287, 9.189, 3.393], [1.692, 6.877, 8.649], [1.027, 7.036, 1.588]], "N": [[3.747, 7.736, 7.278], [6.255, 1.436, 9.509], [9.452, 9.441, 5.868], [3.477, 6.694, 2.035], [6.297, 4.063, 8.436], [2.362, 9.16, 1.852], [7.121, 2.322, 4.057], [4.458, 9.497, 3.39], [6.977, 8.213, 3.46], [6.864, 10.376, 5.125], [3.458, 1.594, 6.045], [2.177, 3.404, 5.079], [7.805, 3.942, 6.13], [7.44, 4.118, 10.645], [8.682, 2.455, 8.595], [4.742, 4.125, 6.141], [8.213, 1.53, 1.153], [7.932, 6.947, 9.294], [7.513, 10.198, 7.884], [8.982, 1.415, 6.022], [1.058, 7.536, 6.439], [4.707, 10.415, 7.781], [7.816, 6.385, 1.236], [1.135, 10.228, 10.173], [0.523, 5.563, 4.682], [6.304, 1.776, 6.764], [10.397, 3.395, 4.073], [2.752, 7.67, 4.499], [5.765, 8.429, 9.196], [0.693, 0.897, 5.27], [4.908, 6.042, 10.386], [7.248, 7.862, 6.675], [2.781, 1.471, 3.249], [3.419, 8.59, 9.967], [10.658, 3.645, 6.905], [10.334, 7.85, 10.641]], "O": [[5.629, 4.926, 1.846], [3.576, 0.269, 0.631], [2.474, 3.68, 7.778], [0.095, 1.989, 1.313], [10.594, 0.273, 7.878], [5.632, 2.228, 1.795], [8.058, 8.696, 0.902], [7.998, 3.994, 2.57], [8.763, 5.52, 4.238], [6.229, 5.028, 4.267], [3.313, 4.125, 1.064], [0.149, 7.763, 3.582], [10.639, 5.092, 1.958], [5.618, 8.287, 1.073], [0.709, 2.273, 9.286], [10.22, 10.164, 1.466], [9.219, 10.4, 9.97], [2.481, 0.757, 8.339], [9.425, 0.666, 3.303], [2.538, 9.902, 6.247], [6.662, 0.024, 2.574], [0.621, 4.883, 9.299]], "Si": [[6.174, 3.556, 6.837], [8.69, 7.361, 0.021], [3.345, 0.289, 7.034], [6.112, 0.609, 8.016], [2.62, 9.726, 0.252], [1.044, 0.681, 8.998], [4.233, 5.484, 1.145], [3.329, 3.301, 6.386], [10.312, 0.078, 6.197], [9.01, 2.985, 6.959], [7.593, 4.196, 4.299], [9.688, 0.964, 1.706], [3.399, 8.169, 2.914], [7.201, 4.786, 1.409], [4.871, 7.717, 10.505], [6.998, 7.772, 1.866], [2.219, 1.596, 4.809], [10.128, 4.99, 3.493], [7.034, 1.676, 2.392], [4.331, 8.849, 8.387], [7.783, 9.444, 6.256], [0.632, 4.005, 5.346], [7.228, 1.274, 5.405], [2.604, 8.264, 6.158], [0.923, 3.646, 8.326], [7.167, 2.919, 9.392], [6.125, 9.678, 3.679], [10.396, 9.555, 10.729], [7.187, 8.174, 8.338], [1.102, 7.142, 4.751]]}}, "run_times": ["melt and quench on the learned potential PET-MAD-S 1.6 (with VASP's single points, to correct its pressure), 6 runs (100 to 103 atoms): 6,714 to 6,838 s each on 4 vCPUs (AMD EPYC).", "r²SCAN+rVV10 relaxation in VASP, 6 runs (100 to 103 atoms): 197 to 444 s each on 16 vCPUs (AMD EPYC, Intel Xeon).", "r²SCAN response to a field in VASP, 4 runs (100 to 103 atoms): 887 to 1,720 s each on 16 vCPUs (AMD EPYC, Intel Xeon).", "r²SCAN+rVV10 force constants in VASP, 4 runs (100 to 103 atoms): 530 to 609 s each on 16 vCPUs (AMD EPYC, Intel Xeon).", "r²SCAN+rVV10 elastic constants in VASP, 6 runs (100 to 103 atoms): 636 to 1,158 s each on 16 vCPUs (AMD EPYC, Intel Xeon).", "HSE06 levels in VASP, 4 runs (100 to 103 atoms): 143 to 182 s each on 16 vCPUs (AMD EPYC, Intel Xeon).", "r²SCAN optical spectrum in VASP, 4 runs (100 to 103 atoms): 418 to 652 s each on 16 vCPUs (AMD EPYC, Intel Xeon)."]}